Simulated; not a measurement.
{"formula": "Ba4CuNb3O12", "space_group": "Im-3m", "property": "phonon spectrum", "method": {"name": "harmonic phonons by finite displacements in r²SCAN", "program": "Our DFT code for the forces and phonopy 4.13 for the interpolation, with our own scripts for the force constants and sums", "known_error": "In our tests of r²SCAN, 11 of 136 crystals with a measured structure had an imaginary mode, and in 7 crystals whose lowest mode was at 20i to 73i cm⁻¹, VASP's lay within 9 cm⁻¹ of it."}, "notes": ["The force constants are from frozen waves at 3 distinct wavevectors, on a superlattice that is at least 14 Å across.", "The zone's boundary is listed only where a wave doubles the cell.", "The dispersion's lines are in the reciprocal axes of the conventional cell, and run from Γ up to the wave that doubles the primitive cell. A point with * is interpolated, which is least sure for the lowest branches, and can make a real mode imaginary. Without the LO–TO splitting, its longitudinal modes may be too low at ζ = 0, and any interpolated point is less sure.", "A negative frequency is an imaginary one.", "The remaining notes are on the crystal's structure and ground state.", "r²SCAN binds monovalent Cu in oxides too weakly against divalent Cu and the metal, by about 0.1 eV for each Cu atom in our test against measurement. So it makes Cu₂O unstable against CuO and Cu, though the real one is stable.", "r²SCAN puts Cu's and Ag's filled d levels too high, so such a compound's gap is typically 0.8 to 1.5 eV too narrow, and can close."], "caution": "Some of these results are doubtful; see the notes after them.", "values": {"has_imaginary_modes": true, "most_imaginary_frequency_cm-1": -199, "most_imaginary_at": "Γ", "highest_frequency_cm-1": 783, "optical_frequencies_at_gamma_cm-1": [-199, -199, -199, 44, 44, 44, 56, 73, 73, 73, 87, 87, 87, 99, 99, 118, 118, 118, 135, 135, 135, 138, 138, 138, 192, 192, 192, 253, 253, 253, 255, 255, 255, 338, 338, 338, 351, 351, 351, 365, 365, 365, 436, 436, 436, 477, 477, 477, 511, 563, 563, 595, 595, 595, 711, 742, 742], "frequencies_at_zone_boundary_cm-1": {"H": [-185, -185, -185, -43, -43, -43, 68, 68, 68, 88, 88, 88, 104, 104, 104, 113, 117, 117, 117, 119, 119, 119, 129, 129, 129, 145, 145, 216, 216, 216, 234, 234, 234, 289, 289, 289, 298, 298, 298, 328, 328, 328, 404, 404, 404, 430, 430, 430, 475, 475, 475, 546, 546, 616, 616, 616, 627, 675, 675, 783], "N": [-178, -148, -83, -23, 39, 58, 62, 67, 75, 80, 91, 93, 96, 98, 100, 104, 110, 128, 139, 139, 153, 157, 159, 161, 163, 166, 170, 186, 194, 199, 201, 215, 227, 230, 264, 279, 291, 297, 344, 354, 355, 358, 367, 390, 411, 421, 427, 429, 477, 503, 506, 528, 552, 554, 596, 604, 674, 694, 730, 752]}, "dispersion_cm-1": {"(ζ, 0, 0)": {"ζ = 0": [-199, -199, -199, 0, 0, 0, 44, 44, 44, 56, 73, 73, 73, 87, 87, 87, 99, 99, 118, 118, 118, 135, 135, 135, 138, 138, 138, 192, 192, 192, 253, 253, 253, 255, 255, 255, 338, 338, 338, 351, 351, 351, 365, 365, 365, 436, 436, 436, 477, 477, 477, 511, 563, 563, 595, 595, 595, 711, 742, 742], "ζ = 1/2*": [-185, -185, -33, -20, -19, -19, 61, 61, 63, 81, 81, 94, 99, 103, 103, 103, 108, 112, 132, 132, 139, 142, 144, 144, 169, 169, 180, 180, 188, 193, 193, 213, 229, 244, 271, 271, 317, 317, 325, 331, 353, 353, 385, 385, 391, 419, 436, 436, 477, 477, 506, 526, 561, 562, 605, 605, 628, 702, 715, 764], "ζ = 1": [-185, -185, -185, -43, -43, -43, 68, 68, 68, 88, 88, 88, 104, 104, 104, 113, 117, 117, 117, 119, 119, 119, 129, 129, 129, 145, 145, 216, 216, 216, 234, 234, 234, 289, 289, 289, 298, 298, 298, 328, 328, 328, 404, 404, 404, 430, 430, 430, 475, 475, 475, 546, 546, 616, 616, 616, 627, 675, 675, 783]}, "(ζ, ζ, 0)": {"ζ = 0": [-199, -199, -199, 0, 0, 0, 44, 44, 44, 56, 73, 73, 73, 87, 87, 87, 99, 99, 118, 118, 118, 135, 135, 135, 138, 138, 138, 192, 192, 192, 253, 253, 253, 255, 255, 255, 338, 338, 338, 351, 351, 351, 365, 365, 365, 436, 436, 436, 477, 477, 477, 511, 563, 563, 595, 595, 595, 711, 742, 742], "ζ = 1/4*": [-188, -177, -49, -12, 25, 41, 50, 60, 63, 73, 85, 85, 88, 91, 95, 99, 103, 110, 125, 129, 132, 137, 144, 152, 152, 156, 174, 178, 179, 195, 213, 220, 226, 244, 261, 275, 318, 322, 340, 352, 357, 358, 364, 375, 379, 431, 432, 436, 477, 486, 506, 512, 544, 561, 598, 599, 627, 710, 737, 747], "ζ = 1/2": [-178, -148, -83, -23, 39, 58, 62, 67, 75, 80, 91, 93, 96, 98, 100, 104, 110, 128, 139, 139, 153, 157, 159, 161, 163, 166, 170, 186, 194, 199, 201, 215, 227, 230, 264, 279, 291, 297, 344, 354, 355, 358, 367, 390, 411, 421, 427, 429, 477, 503, 506, 528, 552, 554, 596, 604, 674, 694, 730, 752]}, "(ζ, ζ, ζ)": {"ζ = 0": [-199, -199, -199, 0, 0, 0, 44, 44, 44, 56, 73, 73, 73, 87, 87, 87, 99, 99, 118, 118, 118, 135, 135, 135, 138, 138, 138, 192, 192, 192, 253, 253, 253, 255, 255, 255, 338, 338, 338, 351, 351, 351, 365, 365, 365, 436, 436, 436, 477, 477, 477, 511, 563, 563, 595, 595, 595, 711, 742, 742], "ζ = 1/2*": [-143, -143, -143, 18, 18, 18, 67, 75, 75, 83, 83, 83, 95, 95, 95, 100, 100, 100, 143, 143, 155, 155, 155, 173, 173, 173, 210, 216, 216, 216, 222, 222, 222, 246, 258, 258, 258, 316, 316, 364, 364, 364, 383, 383, 416, 416, 416, 442, 504, 504, 504, 528, 528, 585, 585, 585, 712, 725, 725, 725], "ζ = 1": [-185, -185, -185, -43, -43, -43, 68, 68, 68, 88, 88, 88, 104, 104, 104, 113, 117, 117, 117, 119, 119, 119, 129, 129, 129, 145, 145, 216, 216, 216, 234, 234, 234, 289, 289, 289, 298, 298, 298, 328, 328, 328, 404, 404, 404, 430, 430, 430, 475, 475, 475, 546, 546, 616, 616, 616, 627, 675, 675, 783]}}, "density_of_states": {"bin_width_cm-1": 40, "percent_of_modes": [3, 7, 14, 10, 9, 6, 4, 4, 6, 4, 6, 1, 4, 4, 3, 1, 1, 3, 2, 1], "percent_imaginary": 7.0}, "mean_frequency_cm-1": null, "zero_point_energy_meV_per_atom": null, "vibrational_entropy_J_per_K_mol_atoms": null, "isochoric_heat_capacity_J_per_K_mol_atoms": null}, "structure": {"cell": {"a": 8.24}, "sites": [["Ba", "8c", 0.25, 0.25, 0.25], ["Cu", "2a", 0, 0, 0], ["Nb", "6b", 0, 0.5, 0.5], ["O", "12d", 0.25, 0, 0.5], ["O", "12e", 0.2681, 0, 0]], "relaxed_in": "r²SCAN", "starting_structure": "a calculated one from the Alexandria database"}, "ground_state": {"method": "r²SCAN", "program": "our DFT code", "energy_above_hull_meV_per_atom": 67, "magnetic_order": "none"}, "notes_on_the_results": {"notes": ["With so small a gap the electrons are smeared by 0.15 eV, as a metal's are, which can put some of them across it.", "The band gap in r²SCAN is too small for Born charges, so the LO–TO splitting is left out near Γ, and the top of each band of modes may be too low. So may the highest frequency, and any gap between the bands may be too wide or not be real.", "There are imaginary modes at 3 of the 3 wavevectors that were calculated. The lowest calculated mode is 199i cm⁻¹ at Γ. It has 64% of its kinetic energy on O and 31% on Nb. O moves furthest. So the crystal would distort at 0 K, unless zero-point motion prevents it. Heat can make such a structure stable, which harmonic phonons can't show.", "The sums over the modes don't count as values, since they need every mode to be real. With every imaginary mode, which is 7.0% of all, taken as a real one of the same size, the sums over the zone give a mean frequency of 276 cm⁻¹, a zero-point energy of 51.3 meV per atom, and at 298 K an entropy of 27.7 and a heat capacity of 20.8 J/(K·mol of atoms). The lowest gap in the spectrum runs from 442 to 475 cm⁻¹."]}, "run_times": {"this_property": ["Our DFT code, r²SCAN single point (20 atoms, 6×6×6 k-mesh): 24 s on 4 vCPUs (Intel Xeon).", "Our DFT code, r²SCAN single point, 19 runs: from 38 s (20 atoms, 6×6×6 k-mesh) to 2.8 min (40 atoms, 108 k-points) on 16 vCPUs, summing to 28 min.", "phonopy, phonon spectrum and thermal properties from given force constants (20 atoms): 2 s on 4 vCPUs (AMD EPYC).", "phonopy, phonon density of states from given force constants (20 atoms): 2 s on 4 vCPUs (AMD EPYC).", "phonopy, phonon dispersion from given force constants (20 atoms): 2 s on 4 vCPUs (AMD EPYC).", "Together these used 7.4 vCPU-hours."]}}